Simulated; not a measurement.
{"fragment": "MoCl5", "formula": "MoCl5", "covered_by": "NH*, 12 in the cell, or 10.7 a nm²", "face": "Mo(110)", "about": "Part of a network of reactions for the thermal atomic layer deposition of Mo on itself. The slab was cut from the crystal at rev-vdW-DF2's lattice (a = 3.149 Å), and is 6.7 Å thick, with its lowest 50% of atoms held. In rev-vdW-DF2's tests of this slab with Cl, CO and an adatom, a finer k-mesh than the energies' moved an energy of adsorption by up to 0.03 eV (1.5%), a wider cell (where the site was the same) by 0.02 eV (0.8%), and more held layers by 0.02 eV (0.9%), where the percentages are of those energies' mean size. ", "method": "Plane-wave PAW DFT in our DFT code. rev-vdW-DF2 made the structures and vibrations, from starts that learned potentials proposed, and r²SCAN+rVV10, optB88-vdW and RPBE are single points on those structures. optB88-vdW is close kin to rev-vdW-DF2, so their agreement shows little. RPBE has no dispersion, so it binds large fragments too weakly, to the slab and to each other. A star marks what is adsorbed. Energies are electronic, with no zero-point energy unless they say so. PET-MAD ran with D3 dispersion. The slab is Mo64, with its lowest 32 atoms held, in a cell of 1.12 nm² by 27.5 Å, with a dipole correction. Its k-mesh is 2×2 shifted for structures and 3×3 for energies, which are extrapolated from a Gaussian smearing of 0.2 eV. Each energy had a search for lower electronic states. rev-vdW-DF2's also tested for a magnet, and the other methods have spin only where it found one. In a bond or a structure the slab's atoms are marked (s) and the layer's (l), and z is from the slab's highest atom under the layer alone. Atoms count as bonded within 1.22 times the sum of their covalent radii plus 0.1 Å, and hollows of different stacking aren't told apart. Wavenumbers are with the slab held still, so by the reduced mass the stretch of a bond to one of its atoms is too low, by up to about half where that atom is much the lighter. The layer is held still too, so the stretch of a heavy atom's bond to one of its light atoms can be several times too low. The layer's copies are spectators, and whatever the equation names is added to them. Every structure has that same count, which stay whole on the slab but are arranged anew, and its energy is taken against the layer alone, as its own search arranged it, which needn't be the lowest way. What is added can squeeze the spectators into the rest of a small cell, which can cost more than on a wide face at this coverage. Only a metal atom that is added, bare or in a complex, may bond to spectators, and not if one of its ligands is their like. Any other bond to one counts as another species, and so as another step. Whether such a layer would form, or last at a process's temperature, isn't tested here.", "the_layer_alone_in_rev-vdW-DF2": {"copies_by_their_bonds": {"N to 3 Mo": 8, "N to 4 Mo": 4}}, "known_errors": ["Against 9 binding energies of H, O and small molecules on Ru, Rh and Ir, derived from measurements, the mean absolute error was 0.33 eV (29% of the mean size) in rev-vdW-DF2, 0.49 (43%) in r²SCAN+rVV10, 0.33 (29%) in optB88-vdW and 0.29 (25%) in RPBE. In rev-vdW-DF2, all of them were too strong. RPBE's error is mostly that of NH₃ and two alkanes, which it binds too weakly or not at all. In rev-vdW-DF2, 7 differences between them of over 0.2 eV (0.61 on average) were 25% off, and 100% had the right sign. So rev-vdW-DF2 missed our pass mark (0.2 eV and 25%, with differences under 50% off and 85% right in sign). Trends between faces are barely tested. No measured case had a halogen, a precursor or a large ligand, or was on Mo or a compound.", "In all 26 whole reactions that were checked against tabulated enthalpies (of metal halides, carbonyls and RuO₄), all four methods put the way from the gaseous precursor to the film too far uphill, by a mean 1.6 to 1.9 eV a molecule (47% to 57% of the mean size). Their spread doesn't show this error, and how it's shared among the steps is unknown.", "That check is of clean faces. Among spectators only two values were checked, water's binding among O on Ru and CO's barrier to burning among O on Rh (with 0.44 of a layer, against the measured 0.5), and the mean absolute error was 0.18 eV (20% of the mean size) in rev-vdW-DF2, 0.33 (37%) in r²SCAN+rVV10, 0.18 (21%) in optB88-vdW and 0.27 (30%) in RPBE. These are too few for a pass.", "A lower arrangement may exist. A fragment that is no step's reactant has seldom had such a start.", "Of 161 random states and tops on covered faces, a search twice as long from another seed found one lower by over 0.1 eV for 29 (18%), by 1.12 eV at most, and only a higher one for 25. It found one for 1 of the 2 that had none.", "In 14 random cases with no spin in the narrower cells, VASP's r²SCAN+rVV10 gave the saddles' heights over their two ends within 0.008 eV of this program's on average (1.0% of their mean size), and 0.04 eV at worst."], "search": "The learned potential PET-MAD relaxed 56 starts, and then 32 changes to the lowest. The starts brought the free molecule down onto the layer or into a hole in it, or took its poses from the clean face, so a lower form may lie behind a barrier. Some were set aside, as two spectators came within bonding distance (17 starts); it broke up (2 starts). Another learned potential relaxed the lowest again. DFT relaxed 6 of the proposed structures.", "reaction": "MoCl5(g) → MoCl5*", "its_energy_eV": {"covered": {"rev-vdW-DF2": -3.02, "r²SCAN+rVV10": -3.59, "optB88-vdW": -3.01, "RPBE": -0.81, "range": "2.78 eV, 107% of their mean size (0.58 eV without RPBE)", "signs": "agree"}, "clean": {"rev-vdW-DF2": -6.33, "r²SCAN+rVV10": -6.95, "optB88-vdW": -6.17, "RPBE": -4.09}}, "rise_from_the_clean_face_eV": {"rev-vdW-DF2": 3.31, "r²SCAN+rVV10": 3.36, "optB88-vdW": 3.16, "RPBE": 3.27, "range": "0.20 eV, 6% of their mean size (0.20 eV without RPBE)", "signs": "agree"}, "entrance": "PET-MAD pressed the molecule through the layer onto the slab and lifted it off in several ways, and DFT relaxed only the highest point of the lowest one or two, with the height of its centre held and springs that keep its bonds from stretching far, which can raise it. A point whose layer then moved by over 0.8 Å is passed over, so the easiest way in may be lower. It lay 3.3 Å from the slab, and at -1.27 eV against the free molecule in rev-vdW-DF2. So no clear barrier over the gas was seen, but the potential may hide one further in.", "in_rev-vdW-DF2": {"bonded": "Mo to 2 Mo; Cl to 3 Mo; Cl to 2 Mo; Mo to a spectator's N", "bonded_on_the_clean_face": "Mo to 4 Mo; Cl to 3 Mo (×4)", "bonds_to_the_slab_Å": {"Mo1–Mo(s)": [2.94, 3.36], "Cl2–Mo(s)": [2.56, 2.7, 2.91], "Cl3–Mo(s)": [2.47, 2.73]}, "own_bonds_Å": {"Mo1–Cl2": 2.57, "Mo1–Cl3": 2.45, "Mo1–Cl4": 2.36, "Mo1–Cl5": 2.5, "Mo1–Cl6": 2.36}, "bader_charge_e": -1.19, "bader_charges_e": {"Mo1": 1.55, "Cl2": -0.55, "Cl3": -0.56, "Cl4": -0.56, "Cl5": -0.58, "Cl6": -0.51}, "work_function_eV": {"the_layer_alone": 2.9, "with_it": 5.18}, "moment_of_the_cell_μB": 1.0, "wavenumbers_cm-1": "37 64 65 116 120 131 136 151 163 174 198 206 247 249 262 286 309 334", "to_the_nearest_spectators_Å": ["Mo1–N(l) 2.06", "Cl4–H(l) 2.43", "Cl4–H(l) 2.52"], "structure_Å": "Mo1 0.00 0.00 2.68; Cl2 -2.21 1.18 2.11; Cl3 -1.12 -2.11 2.13; Cl4 1.83 -1.23 3.53; Cl5 0.92 1.96 3.93; Cl6 -1.18 -0.36 4.70; Mo(s) 1.74 0.67 -0.12; Mo(s) -0.96 0.56 -0.05; Mo(s) -3.70 0.39 0.00; Mo(s) -1.93 3.12 -0.05; Mo(s) -2.80 -2.19 -0.01; Mo(s) -0.01 -2.16 -0.07; N(l) 0.45 1.41 1.24; H(l) 3.87 -1.02 2.23; H(l) 1.64 -3.24 2.03"}, "doubts": ["Some of these results are doubtful; see the notes after them."], "notes_on_the_results": {"doubts": ["In rev-vdW-DF2 1 of 6 starts of MoCl5* didn't stay as they were. The lowest of those became MoCl4* + Cl*, 0.44 eV above the given state, which may be short-lived.", "In rev-vdW-DF2 2 of 4 starts of MoCl5* on the clean face didn't stay as they were. The lowest of those became MoCl* + 4 Cl*, 1.61 eV below the given state, which may be short-lived.", "On PET-MAD 62 of 64 starts of MoCl5* on the clean face broke up, so it may split as it lands. Its state is only the lowest that stayed whole."]}, "run_times": ["a search for a fragment's layers with the learned potential PET-MAD (100 atoms): 1,037 s on 16 vCPUs (AMD EPYC).", "anneals by molecular dynamics, and relaxations with a learned potential, and not DFT (88 atoms): 86 s on one shared H100.", "relaxations with a learned potential, and not DFT, 2 runs (88 to 94 atoms): 1 to 2 s each on one shared H100.", "rev-vdW-DF2 relaxation of a slab in our DFT code, 11 runs (88 to 94 atoms): 40 to 850 s each on 16 vCPUs (AMD EPYC, Intel Xeon).", "rev-vdW-DF2 single point on a slab in our DFT code, with a search for lower electronic states, 6 runs (88 to 94 atoms): 24 to 409 s each on 16 vCPUs (AMD EPYC).", "a search for a fragment's poses with the learned potential PET-MAD (70 atoms): 334 s on 16 vCPUs (AMD EPYC).", "a search for a fragment's poses among spectators with the learned potential PET-MAD, 2 runs (94 atoms): 709 to 915 s each on 16 vCPUs (AMD EPYC, Intel Xeon).", "r²SCAN+rVV10 single point on a slab in our DFT code, with a search for lower electronic states, 3 runs (88 to 94 atoms): 205 to 572 s each on 16 vCPUs (AMD EPYC).", "optB88-vdW single point on a slab in our DFT code, with a search for lower electronic states, 3 runs (88 to 94 atoms): 51 to 319 s each on 16 vCPUs (AMD EPYC).", "RPBE single point on a slab in our DFT code, with a search for lower electronic states, 3 runs (88 to 94 atoms): 45 to 193 s each on 16 vCPUs (AMD EPYC).", "rev-vdW-DF2 force constants of an adsorbate by finite differences in our DFT code (94 atoms): 1,386 s on 16 vCPUs (Intel Xeon).", "rev-vdW-DF2 relaxation with a molecule's height held in our DFT code, with the learned potential PET-MAD choosing the steps (94 atoms): 176 s on 16 vCPUs (AMD EPYC)."]}